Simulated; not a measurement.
{"formula": "Li2SrNb2O7", "space_group": "I4/mmm", "property": "elastic stiffness", "method": {"name": "r²SCAN, from the stresses under strains of about 1% with the atoms relaxed, at 0 K", "program": "dft", "known_error": "In our tests of r²SCAN on semiconductors and insulators without moments, the bulk modulus was typically 6% from the measured one (167 crystals), and the shear modulus 4%, mostly too high (57)."}, "notes": ["The constants are the independent ones, in Voigt's notation, with x along a and y in the plane of a and b.", "The first three moduli are a polycrystal's, as Hill's means of Reuss's and Voigt's bounds, and they give the sound speeds and the Debye temperature. The hydrostatic bulk modulus is a single crystal's, in the limit of zero pressure. The minimum conductivity is Cahill's estimate of what vibrations alone would carry in the same solid fully disordered, at high temperature, and isn't the crystal's.", "An elastically stable crystal can still have unstable vibrations.", "The remaining notes are on the crystal's structure and ground state.", "A measured crystal that otherwise matches it is reported with a distortion to a lower symmetry, which the calculated one lacks.", "The gap in r²SCAN is typically 20 to 30% too narrow, by our tests."], "caution": "Some of these results are doubtful; see the notes after them.", "structure": {"cell": {"a": 3.959, "c": 18.013}, "sites": [["Li", "4d", 0, 0.5, 0.25], ["Sr", "2a", 0, 0, 0], ["Nb", "4e", 0, 0, 0.3837], ["O", "2b", 0, 0, 0.5], ["O", "4e", 0, 0, 0.2801], ["O", "8g", 0, 0.5, 0.1058]], "relaxed_in": "r²SCAN", "starting_structure": "a calculated one from the Materials Project"}, "values": {"bulk_modulus_GPa": 115, "shear_modulus_GPa": 74.5, "young_modulus_GPa": 184, "poisson_ratio": 0.23, "elastically_stable": true, "elastic_constants_GPa": {"C11": 327, "C12": 112, "C13": 68.1, "C33": 96.7, "C44": 73.5, "C66": 87.5}, "density_g_per_cm3": 4.7, "hydrostatic_bulk_modulus_GPa": 92.1, "bulk_modulus_bounds_GPa": [92.1, 139], "shear_modulus_bounds_GPa": [68.5, 80.4], "universal_anisotropy_index": 1.4, "bulk_over_shear_modulus": 1.55, "young_moduli_along_x_y_z_GPa": [265, 265, 75.6], "linear_compressibilities_along_x_y_z_per_TPa": [0.86, 0.86, 9.13], "longitudinal_sound_speed_km_per_s": 6.76, "transverse_sound_speed_km_per_s": 3.98, "mean_sound_speed_km_per_s": 4.41, "debye_temperature_K": 578, "minimum_lattice_thermal_conductivity_W_per_m_K": 1.6}, "ground_state": {"method": "r²SCAN", "program": "dft", "energy_above_hull_meV_per_atom": 11, "magnetic_order": "none"}, "notes_on_the_results": {"notes": ["The crystal is so anisotropic that its polycrystal's bulk modulus, and what follows from that, is only a rough guide."]}, "run_times": {"this_property": ["r²SCAN relaxation in a fixed cell for the elastic constants, 2 runs (12 atoms, 128 k-points, 8 steps): 11 to 16 s each on 16 vCPUs (AMD EPYC).", "r²SCAN relaxation in a fixed cell for the elastic constants, 3 runs (12 atoms, 128 k-points): from 13 s (2 steps) to 46 s (5 steps) on 4 vCPUs, summing to 92 s.", "Together these used 13 vCPU-minutes."]}}